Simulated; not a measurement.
{"formula": "Sm2Fe17N3", "space_group": "R-3m", "property": "Bader charges", "method": {"name": "r²SCAN, with Bader's analysis of the density", "program": "our DFT code", "known_error": "In our tests on ten compounds of lanthanides with 4f in the core, our DFT code's charge on the lanthanide was 0.03 to 0.08 e higher than VASP's, and no other element's differed by more."}, "notes": ["Sites are numbered by element in the order of the structure's list, and are given only where an element's atoms differ by 0.05 e or more.", "A Bader charge is not an oxidation state: in a salt it's usually smaller, and in an alloy it also counts how the atoms share the space.", "Our own script averages the atoms' charges, and gives any maximum of the density on a bond between two like atoms of a non-metal or metalloid to those atoms.", "Electrons between the atoms, as in an electride, count as an atom's unless the density has a maximum there.", "The remaining notes are on the crystal's structure and ground state.", "Sm is calculated as trivalent, with its 4f electrons held in the core, so their moment and levels are left out. Its PAW file is pslibrary's, regenerated with an added f projector that was set by agreement with VASP.", "r²SCAN can give a metal moments that are too large, or that the real one lacks, and can choose the wrong order.", "r²SCAN puts the magnetic metals Cr, Fe and Co too low in energy beside many of their compounds, so this crystal's energy above the hull may be too high."], "structure": {"cell": {"a": 8.748, "c": 12.589}, "sites": [["Sm", "6c", 0, 0, 0.3419], ["Fe", "6c", 0, 0, 0.0953], ["Fe", "9d", 0.5, 0, 0.5], ["Fe", "18f", 0.2829, 0, 0], ["Fe", "18h", 0.1618, 0.8382, 0.1799], ["N", "9e", 0.5, 0, 0]], "relaxed_in": "r²SCAN", "starting_structure": "a calculated one from the Materials Project"}, "values": {"mean_charges_e": {"Sm": 1.64, "Fe": 0.07, "N": -1.51}, "charges_of_unlike_sites_e": {"Fe1": 0.08, "Fe2": -0.13, "Fe3": 0.14, "Fe4": 0.1}, "mean_basin_volumes_Å3": {"Sm": 16.9, "Fe": 12.6, "N": 10.1}}, "ground_state": {"method": "r²SCAN", "program": "our DFT code", "energy_above_hull_meV_per_atom": 98, "magnetic_order_without_4f_moments": "ferromagnetic"}, "run_times": {"this_property": ["Our DFT code, r²SCAN single point with Bader charges (22 atoms, 400 k-points, spin-polarised): 83 s on 16 vCPUs (AMD EPYC)."]}}